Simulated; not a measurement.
{"formula": "NbSe2Cl2", "space_group": "P-1", "property": "point defect", "of": {"defect": "interstitial H"}, "method": {"name": "HSE06 supercell at one k-point, with the atoms held where r²SCAN+rVV10 left them after a search in PBEsol, and corrected for its size", "program": "VASP 6.6.1, with our DFT code for the band gap and the permittivities, and pydefect 0.10.1 for the correction", "known_error": "Hydrogen's levels were 0.09 eV from measured ones on average in eight semiconductors."}, "notes": ["Charges from +1 to −1 were calculated, in a supercell of 50 atoms whose images lie 10.3 Å apart. There, at one mean-value k-point, away from Γ, VASP relaxed 17 defect structures with PBEsol, and then, with r²SCAN+rVV10, the best at each charge that the defect held. A relaxation stops, often at its first step in the second functional, once it is predicted to gain under 4 meV more in the first or 8 meV in the second, and that gain is counted. One that runs out of steps may have up to 50 meV left. The size correction (after Kumagai and Oba) uses a static permittivity of 4.8 to 8.5 by axis.", "Only its likeliest places were calculated, so a lower one may have been missed. Only the nearest neighbours are listed, so longer bonds may be left out.", "The remaining notes are on the crystal's structure and ground state.", "The gap in r²SCAN+rVV10 is typically 20 to 30% too narrow, by our tests."], "values": {"host_band_gap_eV": 1.88, "stable_charges": [1, 0, -1], "transition_levels": [{"charges": "+1/0", "above_valence_band_eV": 0.48, "below_conduction_band_eV": 1.39}, {"charges": "0/-1", "above_valence_band_eV": 0.83, "below_conduction_band_eV": 1.04}]}, "structure": {"cell": {"a": 6.346, "b": 6.54, "c": 7.294, "alpha": 66.94, "beta": 68.6, "gamma": 60.99}, "sites": [["Nb", "2i", 0.128, 0.2427, -0.0001], ["Se", "2i", 0.0837, 0.6048, 0.6672], ["Se", "2i", 0.2684, 0.4539, 0.1455], ["Cl", "2i", 0.1594, 0.9871, 0.7836], ["Cl", "2i", 0.4229, 0.8534, 0.2175]], "relaxed_in": "r²SCAN+rVV10", "starting_structure": "a measured one from the Crystallography Open Database"}, "ground_state": {"method": "r²SCAN+rVV10", "program": "our DFT code", "energy_above_hull_meV_per_atom": 0, "magnetic_order": "none"}, "notes_on_the_results": {"notes": ["VASP then ran HSE06 on three of the defect's structures and on the perfect cell, with the atoms held. Those are the states that were stable in r²SCAN or might become so, and the hybrid hasn't tested any other charge. The valence-band top is the perfect cell's highest level, moved by r²SCAN's step from its k-point to the true top, and the gap of 1.9 eV is HSE06's by our DFT code.", "As the Fermi level rises through the gap, the defect's charge goes from +1 to 0, then −1. (+1/0) lies 0.48 eV above the valence-band top and 1.39 eV below the conduction-band bottom. (0/−1) lies 0.83 eV above the valence-band top and 1.04 eV below the conduction-band bottom.", "Counting from the valence-band top, the study from r²SCAN+rVV10's energies, in the same gap, has (+1/0) at 0.23 eV; (0/−1) at 0.83 eV.", "At a charge of +1, it has 1 Cl at 1.36 Å. At a charge of 0, with one unpaired electron and 84% of the atoms' spin on two Nb, it has 1 Se at 1.52 Å. At a charge of −1, it has 1 Se at 1.47 Å."]}, "run_times": {"this_property": ["Our DFT code, r²SCAN single point, 2 runs (10 atoms): 7 s (48 k-points) and 22 s (180 k-points) on 4 vCPUs.", "Our DFT code, r²SCAN single point with band energies, 4 runs (10 atoms): from 10 s (100 k-points, bands at 4 k-points) to 38 s (48 k-points, bands at 190 k-points) on 4 vCPUs (Intel Xeon), summing to 90 s.", "Our DFT code, HSE06 single point with band energies (10 atoms, 72 k-points, bands at 3 k-points): 4.8 min on 16 vCPUs (Intel Xeon Platinum 8259CL).", "Our DFT code, r²SCAN DFPT Γ-point phonons, permittivity and Born charges with their ground state (10 atoms, 100 k-points, further k-points of its own for the field's response): 57 s on 16 vCPUs (AMD EPYC).", "pydefect, finite-size charge corrections, 19 runs: 2 to 3 s each on 4 vCPUs, summing to 41 s.", "Its runs, timed or not, include those on the perfect crystal, and the semilocal search for the defect's structures."]}}